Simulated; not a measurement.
{"formula": "CaBeB2O5", "space_group": "P2_1/c", "property": "electric field gradients and quadrupole couplings", "method": {"name": "r²SCAN", "program": "dft", "known_error": "In our tests on 74 crystals, 83 quadrupole couplings of various elements lay typically 10% from the measured ones, and within 25% four times in five, though small ones can be far off."}, "notes": ["The gradients are for atoms at rest. Vzz is the tensor's principal value of largest size. A coupling is the size of eQVzz/h, for the isotope's tabulated quadrupole moment Q (Stone, IAEA, INDC(NDS)-0833, 2021). A site's number counts its element's sites in the structure's order.", "The remaining notes are on the crystal's structure and ground state.", "The gap in r²SCAN is typically 20 to 30% too narrow, by our tests."], "values": {"sites": {"Ca": {"Vzz_1e21_V_per_m2": -4.32, "asymmetry": 0.31, "isotope": "43Ca", "quadrupole_coupling_size_MHz": 4.26, "highest_NQR_line_MHz": 0.905}, "Be": {"Vzz_1e21_V_per_m2": 0.184, "asymmetry": 0.77, "isotope": "9Be", "quadrupole_coupling_size_MHz": 0.235, "highest_NQR_line_MHz": 0.129}, "B1": {"Vzz_1e21_V_per_m2": 2.62, "asymmetry": 0.37, "Vzz_axis": "at 89° to its shortest bond (to O)", "isotope": "11B", "quadrupole_coupling_size_MHz": 2.58, "highest_NQR_line_MHz": 1.32}, "B2": {"Vzz_1e21_V_per_m2": -0.29, "asymmetry": 0.19, "Vzz_axis": "towards a neighbouring O", "isotope": "11B", "quadrupole_coupling_size_MHz": 0.283, "highest_NQR_line_MHz": 0.142}, "O1": {"Vzz_1e21_V_per_m2": 5.3, "asymmetry": 0.73, "isotope": "17O", "quadrupole_coupling_size_MHz": 3.28, "highest_NQR_line_MHz": 0.907}, "O2": {"Vzz_1e21_V_per_m2": 6.85, "asymmetry": 0.52, "isotope": "17O", "quadrupole_coupling_size_MHz": 4.24, "highest_NQR_line_MHz": 1.21}, "O3": {"Vzz_1e21_V_per_m2": -5.32, "asymmetry": 0.67, "isotope": "17O", "quadrupole_coupling_size_MHz": 3.29, "highest_NQR_line_MHz": 0.919}, "O4": {"Vzz_1e21_V_per_m2": -9.14, "asymmetry": 0.8, "isotope": "17O", "quadrupole_coupling_size_MHz": 5.66, "highest_NQR_line_MHz": 1.55}, "O5": {"Vzz_1e21_V_per_m2": 8.33, "asymmetry": 0.34, "isotope": "17O", "quadrupole_coupling_size_MHz": 5.16, "highest_NQR_line_MHz": 1.51}}}, "structure": {"cell": {"a": 5.183, "b": 3.73, "c": 17.171, "beta": 99.62}, "sites": [["Ca", "4e", 0.225, 0.1298, 0.4268], ["Be", "4e", 0.1055, 0.2498, 0.2109], ["B", "4e", 0.2955, 0.5187, 0.5954], ["B", "4e", 0.4032, 0.7336, 0.7874], ["O", "4e", 0.0753, 0.0854, 0.1236], ["O", "4e", 0.16, 0.5358, 0.783], ["O", "4e", 0.2886, 0.7326, 0.5316], ["O", "4e", 0.372, 0.0047, 0.7234], ["O", "4e", 0.4585, 0.6042, 0.3672]], "relaxed_in": "r²SCAN", "starting_structure": "a measured one from the Crystallography Open Database"}, "ground_state": {"method": "r²SCAN", "program": "dft", "energy_above_hull_meV_per_atom": 0, "magnetic_order": "none"}, "notes_on_the_results": {"notes": ["By Löwdin's projections, B1's p orbital along the axis of Vzz holds 0.54 electrons, and the two across it 0.64 each on average; B2's p orbital along the axis of Vzz holds 0.59 electrons, and the two across it 0.58 each on average. These counts move charge from anions to cations, so they compare only between sites with like neighbours, and to about 0.03 electron. In our tests an imbalance of under 0.2 electron followed the gradient poorly."]}, "run_times": {"this_property": ["r²SCAN single point with electric field gradients (36 atoms, 120 k-points): 12 s on 16 vCPUs (AMD EPYC).", "r²SCAN single point (36 atoms, 120 k-points): 26 s on 16 vCPUs (AMD EPYC).", "Together these used 10 vCPU-minutes."]}}